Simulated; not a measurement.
{"formula": "Ag3CuRh2O6", "space_group": "C2/m", "property": "magnetocrystalline anisotropy and orbital moments", "method": {"name": "r²SCAN with spin–orbit coupling, by second variation with a local stand-in for r²SCAN's exchange–correlation kernel in the spins' response", "program": "dft", "known_error": "On 20 ferromagnetic metals in our tests, given their measured structures and orders, it had the measured easy direction for 15 and the anisotropy constant within a factor of two for 10, but another order can reverse its sign."}, "notes": ["These values belong to the calculated collinear order, which may well not be the real one, and another order would have others.", "The finest k-mesh has 1,920 points, with 91 empty bands and a smearing of 0.1 eV.", "An element's sites are numbered as they come in the structure.", "The remaining notes are on the crystal's structure and ground state.", "r²SCAN+U can choose the wrong magnetic order, or give one to a crystal that really has none."], "caution": "The crystal's structure or ground state is in some doubt; see the notes after the results.", "structure": {"cell": {"a": 5.247, "b": 9.161, "c": 6.47, "beta": 106.3}, "sites": [["Ag", "2a", 0, 0, 0], ["Ag", "4g", 0, 0.3308, 0], ["Cu", "2d", 0, 0.5, 0.5], ["Rh", "4h", 0, 0.1665, 0.5], ["O", "4i", 0.1145, 0, 0.3382], ["O", "8j", 0.1117, 0.3315, 0.3357]], "relaxed_in": "r²SCAN+U (U = 3 eV on Cu)", "starting_structure": "a calculated one, made by putting other elements into a structure from the Materials Project or the Crystallography Open Database and relaxing it with the learned potential PET-OMat"}, "values": {"anisotropy_constant_MJ_per_m3": null}, "ground_state": {"method": "r²SCAN+U", "program": "dft", "energy_above_hull_meV_per_atom": 0, "magnetic_order": "ferromagnetic"}, "notes_on_the_results": {"notes": ["None of the figures below is given as a value, since it is an oxide or a halide that comes out as a metal, which is often false and then spoils the anisotropy.", "Spin–orbit coupling is added to the collinear state by second variation. In r²SCAN the spin moments within atomic spheres are Cu 0.86, Rh 0.12, O1 0.12, O2 0.13 μB. This calculation leaves out the U, so its moments and gap differ from the ground state's. The net spin moment gives μ₀M = 0.16 T.", "The easiest direction comes out as [0.47 0 1]. Spins along [1 0 −0.09] cost 0.66 meV per magnetic atom more, and along b, the hardest, 0.71. The barrier between the first two is K = 0.71 MJ/m³, to within about 0.14 from the k-points and their smearing.", "Orbital moments within atomic spheres, in second variation, with the spins along [0.47 0 1] and then along [1 0 −0.09], and positive where parallel to the atom's spin: Ag1 0.002 and 0.003; Ag2 0.002 and 0.003; Cu 0.058 and 0.057; Rh 0.025 and 0.012; O2 0.003 and 0.001 μB.", "The remaining notes are on the crystal's structure and ground state.", "The crystal comes out as a metal with its U, which suits insulators: a U favours moments, and an order of charges or orbitals that would open a gap can be missed."]}, "run_times": {"this_property": ["r²SCAN single point with force-theorem magnetic anisotropy, 2 runs (12 atoms, 240 k-points, spin-polarised): 55 s and 3.0 min (1,920-point k-mesh for the non-self-consistent bands) on 16 vCPUs (AMD EPYC).", "pymatgen, Ewald sums of magnetic dipoles: 1 s on 4 vCPUs (AMD EPYC).", "Together these used 63 vCPU-minutes."]}}